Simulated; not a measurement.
{"material": "amorphous SiO₂/largely crystalline HfO₂ with an oxide layer of 75% Nb and 25% Li", "family": "dipole layers between amorphous silica and largely crystalline hafnia", "design": {"dopant": "Li", "codopant": "Nb", "share": 75}, "added_cations_1e14_per_cm2": {"Li": 1.81, "Nb": 5.44}, "method": "Learned potentials made this structure. NEP89 quenched the two films, and PET-MAD relaxed them, and then, with every mass set to 25 u, melted the middle of the stack at 5000 K, held it at 3200 K for 4.5 ps, cooled it to 1400 K in 9 ps and then to 100 K, and relaxed it. r²SCAN at 500 eV (PAW, Γ point, dipole correction) then relaxed it for up to 12 steps, towards 0.12 eV/Å. Atoms tagged 0 stayed where the potentials put them, and those tagged 2 moved as one body. The undoped stacks' and crystalline oxides' values were calculated beforehand in the DFT code, with the same PAW files. A threshold shift is the vacuum step of a blank, which is the same stack with a layer of HfO₂, less this stack's.", "check_against_measurements": "This method missed its check: for six elements, differences between mean shifts were 0.32 V off, where 0.25 was allowed and predicting no change gives 0.44. That supports a large change's direction, and not its size. The other quantities are unchecked. No measured shift was compared for Li. No measured shift was compared for Nb.", "limits": "There is no silicon channel, gate metal or fixed charge, and the layer was put at the interface by hand. The potentials have no explicit long-range electrostatics. PET-MAD's energies favour large dipoles more than r²SCAN's do, so it probably exaggerates differences between layers. The slab's free faces can set its gap. The melt's height is fixed by an assumed volume for each oxide, which the added thickness mostly repeats.", "note": "This is one small glass. Its step scatters from glass to glass by 0.6 to 1.2 V, depending on the layer, so only the mean of many is a prediction. A state's shares are as the DFT code divides it among the atoms, and another division would give other shares.", "zero_of_the_shifts": "The blank only adds HfO₂ to HfO₂, which should shift nothing, yet its vacuum step lies 0.26 ± 0.05 V from that of the stack with no layer, for an unknown cause. So the zero of these shifts is unsure by about that much, and those from the blank were mostly more negative than the measured ones.", "threshold_shift_of_all_cells_V": {"mean": -0.38, "standard_error": 0.066, "cells": 128, "mean_from_the_stack_with_no_layer": -0.116}, "r2SCAN": {"vacuum_step_hafnia_less_silica_eV": 0.767, "slab_gap_eV": 3.264, "highest_filled_state_shares": {"Si": 0.0, "O": 0.95, "Hf": 0.05, "Nb": 0.0, "Li": 0.0}, "lowest_empty_state_shares": {"Si": 0.01, "O": 0.32, "Hf": 0.03, "Nb": 0.63, "Li": 0.01}, "threshold_shift_V": -1.163, "largest_force_left_eV_per_angstrom": 0.11, "dopants": {"Li": {"effective_coordination_number": 3.48, "oxygen_bond_angstrom": 1.924, "share_of_its_oxygens_on_Si": 0.5, "share_of_its_oxygens_on_Hf": 0.0}, "Nb": {"effective_coordination_number": 4.67, "oxygen_bond_angstrom": 1.927, "share_of_its_oxygens_on_Si": 0.19, "share_of_its_oxygens_on_Hf": 0.62}}, "Si_O_Si_bridges": 44, "oxygens_on_one_Si": 8, "O_O_bonds": 0}, "structure_from_the_learned_potentials": {"cell_angstrom": [10.5, 10.5, 30.0], "elements": "Si O O Si Si Si Si O O Si Si O Si O O O O O O Si O O Si O O O O Si O Si O Si O O O O O O Si O O O Si O Si O Si Si O Si O Si Si O O Si O O O O O O O Si O Si O O O O O O O O O O Hf O O O O O O Hf Hf O Hf Hf Hf Hf O Hf O O Hf Hf Hf O O O O O O Hf Hf O O O O O O O Hf O O Hf O O O O O Hf O Hf O O O O O O O Hf O Hf O Hf Hf O O O Hf O Hf Hf O Nb O O O O O O Nb Nb O O Li Nb O Li O O O O Nb O O Nb", "tags": "111001111100101010001101100110101000101010111000011100101001101101110101111211211211111112111211211121221121112122111221211122121221121121112211111111111111111111111111", "positions_angstrom": [[0.468, 0.994, 12.886], [4.397, 4.818, 10.452], [3.023, 8.125, 10.967], [3.596, 3.694, 6.571], [5.059, 10.08, 8.391], [7.504, 4.745, 11.976], [0.718, 7.784, 14.424], [8.811, 9.875, 16.992], [6.922, 7.583, 16.299], [1.585, 7.486, 11.322], [6.963, 6.134, 8.158], [6.933, 4.547, 8.449], [9.876, 9.408, 10.863], [4.485, 0.013, 5.18], [5.09, 1.739, 15.196], [4.47, 0.942, 7.695], [9.724, 2.059, 12.749], [0.477, 1.61, 7.838], [4.698, 9.013, 7.243], [1.615, 8.083, 7.03], [6.639, 0.75, 12.672], [10.166, 5.752, 9.299], [4.222, 6.594, 6.524], [0.045, 4.094, 11.351], [7.91, 3.777, 10.717], [10.227, 4.294, 7.18], [6.672, 10.283, 8.557], [4.415, 8.844, 11.271], [3.948, 6.124, 12.928], [5.058, 1.201, 6.178], [8.573, 4.349, 13.111], [3.952, 9.093, 5.779], [9.931, 10.485, 9.653], [4.401, 7.62, 5.243], [2.312, 8.982, 5.821], [0.42, 6.954, 6.957], [1.128, 7.705, 12.847], [8.428, 6.353, 7.456], [4.36, 3.412, 9.625], [5.656, 6.439, 7.266], [0.423, 8.233, 10.477], [4.059, 3.789, 8.118], [3.102, 2.206, 11.974], [3.458, 2.308, 10.373], [7.243, 3.269, 9.35], [4.502, 2.638, 5.727], [7.608, 0.792, 7.658], [0.862, 3.185, 7.655], [8.03, 2.126, 8.53], [7.262, 7.616, 10.87], [4.358, 9.413, 12.795], [0.734, 4.866, 10.139], [9.959, 5.845, 7.696], [2.048, 3.235, 6.555], [8.374, 8.786, 11.016], [10.395, 0.1, 8.092], [7.025, 7.187, 9.343], [1.39, 3.783, 9.082], [3.802, 5.15, 5.922], [4.582, 9.899, 9.964], [4.206, 1.343, 12.715], [8.996, 0.065, 7.229], [0.589, 3.914, 13.951], [4.415, 4.821, 12.089], [0.916, 9.347, 7.831], [10.025, 3.675, 12.815], [5.804, 2.621, 9.765], [5.757, 7.974, 11.298], [6.688, 1.162, 6.342], [1.729, 5.946, 10.819], [2.917, 7.122, 7.439], [7.73, 6.307, 11.686], [0.945, 7.353, 17.854], [1.617, 3.298, 20.091], [8.887, 9.864, 19.919], [6.764, 0.22, 24.82], [5.052, 1.043, 17.205], [3.303, 3.72, 12.542], [8.694, 5.996, 23.179], [8.853, 4.918, 18.806], [4.169, 2.938, 20.442], [9.958, 3.956, 22.438], [9.998, 4.974, 16.343], [7.336, 6.14, 17.867], [7.579, 3.232, 18.983], [3.851, 10.38, 20.901], [1.797, 0.26, 16.095], [5.245, 6.502, 20.282], [0.112, 2.308, 21.23], [5.291, 5.796, 23.689], [9.176, 7.505, 21.1], [5.547, 2.298, 21.836], [2.127, 2.212, 16.822], [3.604, 9.387, 23.647], [6.881, 10.168, 20.09], [10.324, 5.922, 21.861], [7.63, 7.574, 22.473], [5.792, 9.996, 18.393], [7.202, 4.356, 16.975], [2.914, 4.293, 15.445], [6.676, 4.797, 24.663], [6.117, 10.033, 15.762], [0.396, 7.497, 22.943], [5.524, 9.838, 23.629], [2.559, 10.179, 19.412], [6.236, 6.029, 21.946], [7.438, 2.662, 22.73], [3.52, 7.449, 21.195], [6.544, 1.812, 20.056], [3.55, 5.393, 19.601], [2.015, 2.459, 22.564], [5.351, 4.897, 14.921], [2.768, 0.531, 22.392], [6.089, 7.867, 23.799], [3.397, 8.438, 18.569], [2.23, 7.006, 19.495], [5.729, 7.197, 18.459], [6.409, 0.252, 22.012], [4.65, 4.083, 22.666], [6.459, 4.971, 19.474], [3.537, 6.528, 24.191], [2.85, 3.973, 21.65], [0.564, 5.859, 19.922], [5.035, 8.51, 17.04], [8.572, 9.253, 23.09], [9.916, 0.788, 22.534], [6.85, 8.826, 13.732], [8.928, 2.383, 24.769], [3.534, 1.221, 18.567], [1.864, 5.622, 22.157], [4.484, 1.274, 23.216], [10.028, 8.96, 18.443], [4.855, 3.141, 17.376], [8.206, 0.912, 23.65], [3.698, 10.141, 16.405], [10.228, 9.286, 21.803], [8.33, 4.039, 23.864], [8.995, 7.264, 17.987], [1.289, 0.679, 20.672], [1.019, 8.662, 20.09], [2.487, 7.655, 22.947], [1.482, 9.586, 22.695], [3.022, 3.26, 18.58], [0.99, 3.646, 15.886], [9.186, 2.51, 19.878], [5.45, 0.138, 13.819], [6.451, 8.311, 20.809], [1.086, 1.028, 14.364], [10.352, 10.131, 12.246], [10.046, 2.118, 16.418], [7.572, 2.523, 14.997], [9.57, 7.807, 14.642], [10.427, 5.682, 18.0], [3.382, 5.899, 14.784], [4.074, 7.162, 15.934], [8.629, 0.119, 14.614], [5.473, 1.174, 11.113], [6.024, 3.467, 15.742], [5.975, 4.419, 12.399], [8.084, 1.567, 13.397], [1.002, 10.244, 17.866], [1.578, 4.591, 17.742], [1.28, 9.038, 15.227], [7.152, 1.752, 17.476], [7.958, 8.774, 15.123], [1.558, 6.466, 14.926], [1.628, 1.586, 11.926], [8.522, 1.197, 16.172]]}, "structure_after_r2SCAN": {"cell_angstrom": [10.5, 10.5, 30.0], "elements": "Si O O Si Si Si Si O O Si Si O Si O O O O O O Si O O Si O O O O Si O Si O Si O O O O O O Si O O O Si O Si O Si Si O Si O Si Si O O Si O O O O O O O Si O Si O O O O O O O O O O Hf O O O O O O Hf Hf O Hf Hf Hf Hf O Hf O O Hf Hf Hf O O O O O O Hf Hf O O O O O O O Hf O O Hf O O O O O Hf O Hf O O O O O O O Hf O Hf O Hf Hf O O O Hf O Hf Hf O Nb O O O O O O Nb Nb O O Li Nb O Li O O O O Nb O O Nb", "tags": "111001111100101010001101100110101000101010111000011100101001101101110101111211211211111112111211211121221121112122111221211122121221121121112211111111111111111111111111", "positions_angstrom": [[0.559, 0.861, 12.92], [4.404, 4.76, 10.476], [3.049, 8.04, 10.968], [3.596, 3.694, 6.571], [5.059, 10.08, 8.391], [7.563, 4.68, 11.98], [0.666, 7.5, 14.352], [8.767, 9.403, 16.974], [6.893, 7.173, 16.302], [1.6, 7.406, 11.276], [6.963, 6.134, 8.158], [6.933, 4.547, 8.449], [9.932, 9.348, 10.845], [4.485, 0.013, 5.18], [5.013, 1.314, 15.178], [4.47, 0.942, 7.695], [9.796, 1.908, 12.709], [0.477, 1.61, 7.838], [4.698, 9.013, 7.243], [1.615, 8.083, 7.03], [6.772, 0.406, 12.678], [10.14, 5.715, 9.306], [4.222, 6.594, 6.524], [0.076, 4.026, 11.366], [7.953, 3.746, 10.691], [10.227, 4.294, 7.18], [6.672, 10.283, 8.557], [4.421, 8.794, 11.266], [3.972, 5.971, 12.978], [5.058, 1.201, 6.178], [8.613, 4.218, 13.11], [3.952, 9.093, 5.779], [9.945, 10.459, 9.656], [4.401, 7.62, 5.243], [2.312, 8.982, 5.821], [0.42, 6.954, 6.957], [1.049, 7.516, 12.773], [8.428, 6.353, 7.456], [4.347, 3.374, 9.622], [5.656, 6.439, 7.266], [0.484, 8.197, 10.404], [4.059, 3.789, 8.118], [3.244, 2.055, 11.936], [3.4, 2.282, 10.314], [7.236, 3.267, 9.344], [4.502, 2.638, 5.727], [7.608, 0.792, 7.658], [0.862, 3.185, 7.655], [8.03, 2.126, 8.53], [7.298, 7.568, 10.9], [4.303, 9.291, 12.82], [0.716, 4.823, 10.143], [9.959, 5.845, 7.696], [2.048, 3.235, 6.555], [8.435, 8.718, 11.011], [10.395, 0.1, 8.092], [7.027, 7.146, 9.372], [1.39, 3.783, 9.082], [3.802, 5.15, 5.922], [4.578, 9.84, 9.949], [4.454, 1.219, 12.514], [8.996, 0.065, 7.229], [0.623, 3.709, 13.958], [4.47, 4.709, 12.111], [0.916, 9.347, 7.831], [10.062, 3.534, 12.814], [5.806, 2.597, 9.76], [5.8, 7.982, 11.309], [6.688, 1.162, 6.342], [1.757, 5.882, 10.76], [2.917, 7.122, 7.439], [7.772, 6.252, 11.706], [0.91, 6.891, 17.821], [1.578, 2.809, 20.108], [8.858, 9.372, 19.92], [6.723, -0.298, 24.824], [5.039, 0.605, 17.224], [3.406, 3.558, 12.571], [8.653, 5.478, 23.184], [8.808, 4.447, 18.773], [4.131, 2.454, 20.45], [9.917, 3.438, 22.443], [9.969, 4.537, 16.317], [7.3, 5.696, 17.86], [7.543, 2.765, 19.002], [3.819, 9.872, 20.901], [1.812, -0.121, 16.117], [5.204, 6.023, 20.277], [0.073, 1.803, 21.251], [5.251, 5.278, 23.694], [9.138, 6.992, 21.11], [5.505, 1.79, 21.847], [2.104, 1.792, 16.852], [3.564, 8.87, 23.652], [6.856, 9.671, 20.111], [10.286, 5.411, 21.868], [7.59, 7.056, 22.478], [5.771, 9.544, 18.406], [7.13, 3.942, 16.94], [2.828, 3.948, 15.487], [6.635, 4.28, 24.668], [6.171, 9.702, 15.786], [0.355, 6.979, 22.948], [5.483, 9.321, 23.634], [2.533, 9.717, 19.406], [6.172, 5.528, 21.94], [7.397, 2.145, 22.734], [3.465, 6.935, 21.184], [6.52, 1.327, 20.067], [3.518, 4.909, 19.538], [1.975, 1.941, 22.569], [5.276, 4.439, 14.87], [2.727, 0.013, 22.396], [6.049, 7.349, 23.804], [3.371, 7.972, 18.568], [2.195, 6.524, 19.466], [5.692, 6.738, 18.457], [6.369, -0.266, 22.017], [4.609, 3.565, 22.671], [6.43, 4.51, 19.468], [3.497, 6.01, 24.196], [2.807, 3.457, 21.683], [0.531, 5.399, 19.91], [5.01, 8.067, 17.07], [8.532, 8.736, 23.095], [9.876, 0.27, 22.539], [6.792, 8.499, 13.762], [8.888, 1.865, 24.773], [3.503, 0.756, 18.568], [1.824, 5.104, 22.162], [4.444, 0.756, 23.22], [10.012, 8.492, 18.434], [4.818, 2.689, 17.362], [8.165, 0.394, 23.655], [3.696, 9.694, 16.408], [10.189, 8.767, 21.817], [8.29, 3.521, 23.869], [8.957, 6.815, 18.008], [1.268, 0.186, 20.68], [0.979, 8.187, 20.064], [2.447, 7.137, 22.952], [1.442, 9.068, 22.7], [2.986, 2.817, 18.606], [0.948, 3.192, 15.879], [9.142, 2.046, 19.903], [5.55, -0.154, 13.823], [6.424, 7.811, 20.804], [1.073, 0.883, 14.446], [10.44, 10.018, 12.238], [9.958, 1.701, 16.495], [7.512, 2.068, 14.986], [9.533, 7.427, 14.606], [10.383, 5.223, 17.989], [3.32, 5.532, 14.783], [4.044, 6.701, 15.995], [8.652, -0.29, 14.612], [5.762, 1.084, 11.149], [5.966, 3.048, 15.727], [6.039, 4.347, 12.375], [8.224, 1.196, 13.409], [0.992, 9.784, 17.841], [1.502, 4.11, 17.755], [1.189, 8.781, 15.132], [7.116, 1.327, 17.492], [7.933, 8.381, 15.145], [1.551, 6.214, 14.826], [1.786, 1.393, 12.021], [8.468, 0.749, 16.189]]}, "run_times": ["melt and quench of 2 cells with the learned potential PET-MAD, 64 runs (168 atoms): 2,368 to 6,025 s each on 4 vCPUs (AMD EPYC, Intel Xeon).", "r²SCAN relaxation, 128 runs (168 atoms): 86 to 1,017 s each on 16 vCPUs (AMD EPYC, Intel Xeon).", "HSE06 single point, 4 runs (168 atoms): 381 to 480 s each on 16 vCPUs (AMD EPYC)."]}